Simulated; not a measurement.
{"subject": "A step of wet etching: the Si–C bond of Si(CH₃)(OH)₂–CH₃, attacked in water by HF₂⁻, with 3 further water molecules", "context": "The cluster is a free molecule that stands for one site of a low-k organosilicate, with no lattice to hold it. The etchant is met in buffered and dilute HF. Clusters and etchants are crossed systematically, so this needn't be a workable etch, and one step's rate isn't a film's etch rate.", "cluster_smiles": "C[Si:1](O)(O)[CH3:2]", "etchant_smiles": "[F-:3].F", "numbered_atoms": "1 is the centre, 2 leaves it, and 3 or an atom like it attacks. Protons on N, O, S and halogens are free to move, so the names are of the starting forms.", "total_charge": -1, "method": {"search": "A learned potential (OrbMol-v2), with a correction for the solvent that we fitted to DFT, searched at random for the complexes, intermediates and saddles, with protons passing directly or by way of the other molecules. It kept only paths on which the named etchant breaks the named bond, though a water may bind the centre too, and which leave the cluster's other bonds whole. So an attack by another of the molecules, on another bond or on a capping group may be faster. Most of that search ran on a quicker network that we taught to copy the potential, which then refined the lowest. All structures are closed shells, so no path by way of radicals, or of the solid's own electrons and holes, was searched.", "structures_and_vibrations": "B3LYP-D4 in PySCF, in a C-PCM continuum of water with SMD's radii (but at least 2 Å for metals), then converged the lowest candidates, followed each saddle downhill to both its ends by relaxations in short steps, and gave the vibrations, by differences of its forces. Its basis is def2-SVP on H to F, and def2-TZVP on heavier atoms without the main groups' f functions, with diffuse functions on N, chalcogens and halogens. Every structure, vibration and energy here is from DFT or beyond. ", "energies": "Final energies are single points by PySCF, in the def2-TZVPD basis with density fitting, in SMD's continuum of water at 25 °C, with SMD18's radii for Br and I and at least 2 Å for each metal. Elements past Kr have def2's scalar-relativistic core potentials, and there is no other relativity, no spin–orbit coupling and no counterpoise correction. The second continuum is C-PCM, with 1.2 times the van der Waals radii (1.32 Å for H, and at least 2.4 Å for metals) and no surface tensions. The values in a vacuum are on the same structures. There most ions with two or more negative charges don't bind their last electrons, which only the basis holds in. CCSD(T) is a composite estimate of its basis limit in a vacuum, with ωB97M-V's solvation energy added: Hartree–Fock in quadruple zeta, MP2's correlation extrapolated from triple and quadruple zeta (both by PySCF), and Psi4's DLPNO-CCSD(T) less its local MP2 in triple zeta, with its normal cut-offs, but for a tight one on pairs and looser ones on triples. The bases are jun-cc-pV(n+d)Z for H, B to F and Al to Cl, cc-pwCVnZ for the d block, and aug-cc-pwCVnZ less its highest diffuse shell for the heavier p block, with core potentials from Cu on. The d block's outer cores and the heavier p block's d shells are correlated, and other cores are frozen. On 14 small reactions of ours, the local approximation was 0.014 eV (0.6% of their mean size) from canonical CCSD(T) on average, and at most 0.04 eV (3%), and bound every complex a little too weakly.", "charges_and_bond_orders": "Charges, Wiberg's bond orders (both in intrinsic atomic orbitals) and frontier levels are ωB97M-V's in SMD. Atoms are numbered by their lines in that point's own structure, and angles are in degrees.", "free_energies": "A free energy adds to each method's energy the zero-point and thermal terms of a rigid rotor and harmonic oscillator, with Grimme's free-rotor entropy for soft modes, at 1 mol/L. Each state is the lowest arrangement that was found for it, with no symmetry number or entropy of conformers, so values are for one bond. Changes of conformer and of hydrogen bonds, the moves of protons away from an intermediate's centre or within the reactants' and products' complexes, and a metal's uptake of water are all taken to be fast.", "barriers_and_rates": "The barrier is the largest rise in free energy along the path, from the separate reactants, their complex, or any intermediate that is reached before that rise's top. B3LYP-D4, with estimated thermal terms, judges which minima off the path are so reached. But where such a minimum seemed deep enough to raise the barrier, and its way in lay within about 30 kJ/mol of that top, ωB97M-V at 25 °C settles it for all methods. Every method's barrier is along the path that is lowest by ωB97M-V, which needn't be its own lowest. Rates are Eyring's, with no tunnelling or recrossing. The continuum is that of pure water at 25 °C at every temperature, which is a rough stand-in for a hot or concentrated bath, and its own entropy is counted in the energy. Bringing molecules together costs a gas's entropy here, so a barrier from the separate reactants probably grows too fast with temperature, by roughly 15 kJ/mol in 100 K, and these rates give no reliable activation energy."}, "known_errors": "These calculations missed their check against measurements, in every method. On 31 measured rates of molecules in water, ωB97M-V's barriers are 13 kJ/mol (17%) off on average, which is over a hundredfold in rate. It orders 49 of 53 clearly different pairs of molecules' rates rightly, but its differences are about as far off as the measured ones are large. Against 19 etch rates of Si, Ge and their compounds, each taken as one site's barrier, it's 27 kJ/mol (30%) off, and orders only 16 of 21 clear pairs rightly, so it doesn't predict selectivities. Its 22 activation energies are 30 kJ/mol (51%) too low on average. No molecule tested an oxidation, fluoride's attack on Si, or any bond of Si or Ge but Si–O, and nothing tested HfO₂, ZrO₂, a low-k film or any III–V compound but AlN. In our own tests, three new searches in place of the one, with an earlier and less thorough way of following them up, moved 102 barriers by 4 kJ/mol (6%) on average, 13 of them by over 10, and by at most 26. Converging and vibrating the structures again in a triple-zeta basis on every atom moved 21 smaller cases' barriers by 1.2 kJ/mol (1.4%) on average, and by at most 4. The forces leave out the grid's response. Adding it, on a finer grid, moved 34 structures' free energies by 0.3 kJ/mol on average (0.4% of a typical barrier), and by at most 3.", "separate_reactants": {"about": "The zero of every level is the cluster alone at 1 mol/L, and the etchant together with its waters at 1 mol/L, each in the continuum. The etchant's waters are arranged as in a further search, for forms with fewer hydrogen bonds, whose softer vibrations lower the free energy. ", "cluster": {"centre": "Si2", "centre's_charge": 1.74, "centre's_neighbours": [{"atoms": "Si2–C3", "group": "CH₃, which leaves", "length_ang": 1.857, "bond_order": 0.8, "charge": -0.94}, {"atoms": "Si2–C1", "group": "CH₃", "length_ang": 1.849, "bond_order": 0.83, "charge": -0.93, "angle_from_the_leaving_atom": 115}, {"atoms": "Si2–O4", "group": "OH", "length_ang": 1.668, "bond_order": 0.74, "charge": -0.92, "hydrogen_bonds_accepted": 0, "angle_from_the_leaving_atom": 110}, {"atoms": "Si2–O5", "group": "OH", "length_ang": 1.668, "bond_order": 0.74, "charge": -0.92, "hydrogen_bonds_accepted": 0, "angle_from_the_leaving_atom": 110}], "highest_filled_eV": -10.526, "lowest_empty_eV": 0.818}, "etchant_with_its_waters": {"molecules": "HF₂⁻ + 3 H₂O", "highest_filled_eV": -11.33, "imaginary_modes_counted_as_real_per_cm": ["52i"]}}, "mechanism": "associative: the centre takes a new group, and the bond breaks afterwards", "lowest_path_found": [{"point": "the reactants' complex", "molecules": "SiC₂H₈O₂ + HF₂⁻ + 3 H₂O", "free_energy_at_25_C_kJ_per_mol": {"ωB97M-V": 25.7, "PBE0-D3(BJ)": 20.8, "r²SCAN-D4": 14.2, "LC-ωPBE-D3(BJ)": 30.6, "CCSD(T)": 30.9, "ωB97M-V in C-PCM": 19.7}, "energy_without_thermal_terms_by_ωB97M-V_kJ_per_mol": -50.0, "centre": "Si2", "centre's_charge": 1.72, "centre's_neighbours": [{"atoms": "Si2–C5", "group": "CH₃, which leaves", "length_ang": 1.855, "bond_order": 0.81, "charge": -0.93}, {"atoms": "Si2–C1", "group": "CH₃", "length_ang": 1.855, "bond_order": 0.81, "charge": -0.93, "angle_from_the_leaving_atom": 113}, {"atoms": "Si2–O3", "group": "OH", "length_ang": 1.667, "bond_order": 0.74, "charge": -0.9, "hydrogen_bonds_accepted": 1, "angle_from_the_leaving_atom": 111}, {"atoms": "Si2–O4", "group": "OH", "length_ang": 1.663, "bond_order": 0.74, "charge": -0.91, "hydrogen_bonds_accepted": 1, "angle_from_the_leaving_atom": 106}]}, {"point": "saddle 1", "what": "Between the two ends of its descents, Si2–F6 forms.", "unstable_mode_per_cm": "128i", "that_mode_mostly_changes": ["Si2–F6"], "free_energy_at_25_C_kJ_per_mol": {"ωB97M-V": 74.3, "PBE0-D3(BJ)": 79.0, "r²SCAN-D4": 71.0, "LC-ωPBE-D3(BJ)": 82.5, "CCSD(T)": 79.6, "ωB97M-V in C-PCM": 72.7}, "energy_without_thermal_terms_by_ωB97M-V_kJ_per_mol": 4.5, "centre": "Si2", "centre's_charge": 1.7, "centre's_neighbours": [{"atoms": "Si2–C5", "group": "CH₃, which leaves", "length_ang": 1.867, "bond_order": 0.81, "charge": -0.91}, {"atoms": "Si2–C1", "group": "CH₃", "length_ang": 1.866, "bond_order": 0.81, "charge": -0.92, "angle_from_the_leaving_atom": 120}, {"atoms": "Si2–O3", "group": "OH", "length_ang": 1.759, "bond_order": 0.57, "charge": -0.84, "hydrogen_bonds_accepted": 1, "angle_from_the_leaving_atom": 97}, {"atoms": "Si2–O4", "group": "OH", "length_ang": 1.678, "bond_order": 0.73, "charge": -0.92, "hydrogen_bonds_accepted": 0, "angle_from_the_leaving_atom": 119}, {"atoms": "Si2–F6", "group": "F", "length_ang": 2.205, "bond_order": 0.2, "charge": -0.66, "hydrogen_bonds_accepted": 2, "angle_from_the_leaving_atom": 84}]}, {"point": "intermediate 1", "what": "an adduct", "molecules": "SiC₂H₈O₂F⁻ + HF + 3 H₂O", "free_energy_at_25_C_kJ_per_mol": {"ωB97M-V": 71.8, "PBE0-D3(BJ)": 75.2, "r²SCAN-D4": 66.7, "LC-ωPBE-D3(BJ)": 79.0, "CCSD(T)": 76.3, "ωB97M-V in C-PCM": 65.0}, "energy_without_thermal_terms_by_ωB97M-V_kJ_per_mol": -3.8, "centre": "Si2", "centre's_charge": 1.71, "centre's_neighbours": [{"atoms": "Si2–C5", "group": "CH₃, which leaves", "length_ang": 1.878, "bond_order": 0.79, "charge": -0.91}, {"atoms": "Si2–C1", "group": "CH₃", "length_ang": 1.877, "bond_order": 0.8, "charge": -0.91, "angle_from_the_leaving_atom": 122}, {"atoms": "Si2–O3", "group": "OH", "length_ang": 1.722, "bond_order": 0.66, "charge": -0.85, "hydrogen_bonds_accepted": 2, "angle_from_the_leaving_atom": 117}, {"atoms": "Si2–O4", "group": "OH", "length_ang": 1.903, "bond_order": 0.42, "charge": -0.8, "hydrogen_bonds_accepted": 2, "angle_from_the_leaving_atom": 91}, {"atoms": "Si2–F6", "group": "F", "length_ang": 1.768, "bond_order": 0.46, "charge": -0.68, "hydrogen_bonds_accepted": 0, "angle_from_the_leaving_atom": 94}]}, {"point": "saddle 2", "what": "Between the two ends of its descents, Si2–C5 breaks and H19 moves from F7 to C5.", "unstable_mode_per_cm": "662i", "that_mode_mostly_changes": ["C5–H19", "F7–H19"], "free_energy_at_25_C_kJ_per_mol": {"ωB97M-V": 161.6, "PBE0-D3(BJ)": 164.5, "r²SCAN-D4": 148.3, "LC-ωPBE-D3(BJ)": 176.6, "CCSD(T)": 168.6, "ωB97M-V in C-PCM": 159.5}, "energy_without_thermal_terms_by_ωB97M-V_kJ_per_mol": 89.8, "centre": "Si2", "centre's_charge": 1.78, "centre's_neighbours": [{"atoms": "Si2–C5", "group": "CH₃, which leaves", "length_ang": 2.343, "bond_order": 0.35, "charge": -0.97}, {"atoms": "Si2–C1", "group": "CH₃", "length_ang": 1.87, "bond_order": 0.79, "charge": -0.92, "angle_from_the_leaving_atom": 86}, {"atoms": "Si2–O3", "group": "OH", "length_ang": 1.684, "bond_order": 0.7, "charge": -0.87, "hydrogen_bonds_accepted": 1, "angle_from_the_leaving_atom": 90}, {"atoms": "Si2–O4", "group": "OH", "length_ang": 1.687, "bond_order": 0.69, "charge": -0.86, "hydrogen_bonds_accepted": 1, "angle_from_the_leaving_atom": 89}, {"atoms": "Si2–F6", "group": "F", "length_ang": 1.699, "bond_order": 0.51, "charge": -0.65, "hydrogen_bonds_accepted": 0, "angle_from_the_leaving_atom": 177}], "other_changing_bonds": [{"atoms": "C5–H19", "length_ang": 1.533, "bond_order": 0.3}, {"atoms": "F7–H19", "length_ang": 1.085, "bond_order": 0.48}], "other_imaginary_modes_counted_as_real_per_cm": ["41i"]}, {"point": "the products' complex", "molecules": "SiCH₅O₂F + CH₄ + F⁻ + 3 H₂O", "free_energy_at_25_C_kJ_per_mol": {"ωB97M-V": -81.5, "PBE0-D3(BJ)": -76.6, "r²SCAN-D4": -94.3, "LC-ωPBE-D3(BJ)": -69.4, "CCSD(T)": -78.9, "ωB97M-V in C-PCM": -86.5}, "energy_without_thermal_terms_by_ωB97M-V_kJ_per_mol": -155.2, "centre": "Si2", "centre's_charge": 1.87, "centre's_neighbours": [{"atoms": "Si2–C5", "group": "CH₄, which leaves", "length_ang": 4.433, "bond_order": 0, "charge": -0.67}, {"atoms": "Si2–C1", "group": "CH₃", "length_ang": 1.836, "bond_order": 0.82, "charge": -0.94}, {"atoms": "Si2–O3", "group": "OH", "length_ang": 1.623, "bond_order": 0.82, "charge": -0.95, "hydrogen_bonds_accepted": 0}, {"atoms": "Si2–O4", "group": "OH", "length_ang": 1.634, "bond_order": 0.79, "charge": -0.94, "hydrogen_bonds_accepted": 0}, {"atoms": "Si2–F6", "group": "F", "length_ang": 1.645, "bond_order": 0.58, "charge": -0.59, "hydrogen_bonds_accepted": 1}]}], "barrier": {"at_25_C_kJ_per_mol": {"ωB97M-V": 161.6, "PBE0-D3(BJ)": 164.5, "r²SCAN-D4": 148.3, "LC-ωPBE-D3(BJ)": 176.6, "CCSD(T)": 168.6, "ωB97M-V in C-PCM": 159.5}, "range_over_the_methods_kJ_per_mol": 28.3, "that_range_as_percent_of_ωB97M-V's_barrier": 18, "by_ωB97M-V_it_runs": "from the separate reactants to saddle 2", "its_parts_by_ωB97M-V_kJ_per_mol": {"energy_in_a_vacuum": 39.3, "the_continuum": 50.6, "zero_point_energy": 8.8, "thermal_enthalpy": -6.3, "minus_T_times_entropy": 69.3}, "the_same_rise_by_the_structures'_B3LYP-D4_kJ_per_mol": 188.9}, "rates": [{"celsius": 25, "barrier_by_ωB97M-V_kJ_per_mol": 161.6, "log10_of_the_rate_per_second_with_1_mol_per_L_of_etchant": {"ωB97M-V": -15.5, "PBE0-D3(BJ)": -16.0, "r²SCAN-D4": -13.2, "LC-ωPBE-D3(BJ)": -18.1, "CCSD(T)": -16.7, "ωB97M-V in C-PCM": -15.2}, "log10_of_the_dilute_rate_constant_from_the_separate_reactants_by_ωB97M-V_L_per_mol_s": -15.5}, {"celsius": 80, "barrier_by_ωB97M-V_kJ_per_mol": 173.9, "log10_of_the_rate_per_second_with_1_mol_per_L_of_etchant": {"ωB97M-V": -12.9, "PBE0-D3(BJ)": -13.3, "r²SCAN-D4": -10.9, "LC-ωPBE-D3(BJ)": -15.1, "CCSD(T)": -13.9, "ωB97M-V in C-PCM": -12.5}}], "another_path": {"mechanism": "dissociative: the bond breaks before the new group binds", "points": ["the reactants' complex", {"point": "saddle 3", "what": "Between the two ends of its descents, Si2–C5 breaks, H15 moves from O4 to O8, H19 moves from F7 to C5 and H20 moves from O8 to F7.", "unstable_mode_per_cm": "584i", "that_mode_mostly_changes": ["F7–H19", "C5–H19"], "free_energy_at_25_C_kJ_per_mol": {"ωB97M-V": 185.6, "PBE0-D3(BJ)": 174.7, "r²SCAN-D4": 157.1, "LC-ωPBE-D3(BJ)": 188.6, "CCSD(T)": 201.8, "ωB97M-V in C-PCM": 186.9}, "energy_without_thermal_terms_by_ωB97M-V_kJ_per_mol": 113.4, "centre": "Si2", "centre's_charge": 1.79, "centre's_neighbours": [{"atoms": "Si2–C5", "group": "CH₄, which leaves", "length_ang": 2.069, "bond_order": 0.39, "charge": -0.89}, {"atoms": "Si2–C1", "group": "CH₃", "length_ang": 1.84, "bond_order": 0.85, "charge": -0.91, "angle_from_the_leaving_atom": 99}, {"atoms": "Si2–O3", "group": "OH", "length_ang": 1.605, "bond_order": 0.87, "charge": -0.94, "hydrogen_bonds_accepted": 0, "angle_from_the_leaving_atom": 107}, {"atoms": "Si2–O4", "group": "OH", "length_ang": 1.618, "bond_order": 0.85, "charge": -0.92, "hydrogen_bonds_accepted": 0, "angle_from_the_leaving_atom": 109}], "other_changing_bonds": [{"atoms": "C5–H19", "length_ang": 1.246, "bond_order": 0.56}, {"atoms": "F7–H19", "length_ang": 1.388, "bond_order": 0.21}, {"atoms": "F7–H20", "length_ang": 1.657, "bond_order": 0.1}]}, {"point": "intermediate 2", "what": "an intermediate with the bond broken and nothing in its place", "molecules": "SiCH₄O₂ + CH₄ + F⁻ + HF + 3 H₂O", "free_energy_at_25_C_kJ_per_mol": {"ωB97M-V": 125.0, "PBE0-D3(BJ)": 118.3, "r²SCAN-D4": 104.1, "LC-ωPBE-D3(BJ)": 134.7, "CCSD(T)": 134.3, "ωB97M-V in C-PCM": 120.3}, "energy_without_thermal_terms_by_ωB97M-V_kJ_per_mol": 69.2, "centre": "Si2", "centre's_charge": 1.77, "centre's_neighbours": [{"atoms": "Si2–C5", "group": "CH₄, which leaves", "length_ang": 3.23, "bond_order": 0, "charge": -0.68}, {"atoms": "Si2–C1", "group": "CH₃", "length_ang": 1.833, "bond_order": 0.87, "charge": -0.93, "angle_from_the_leaving_atom": 91}, {"atoms": "Si2–O3", "group": "OH", "length_ang": 1.587, "bond_order": 0.95, "charge": -0.93, "hydrogen_bonds_accepted": 0, "angle_from_the_leaving_atom": 89}, {"atoms": "Si2–O4", "group": "O", "length_ang": 1.544, "bond_order": 1.25, "charge": -1.04, "hydrogen_bonds_accepted": 1, "angle_from_the_leaving_atom": 93}]}, {"point": "held point 1", "what": "No lower saddle was found for this part, in which Si2–F7 forms, H14 moves from F7 to O9 and H19 moves from O9 to F6. In its place this is the structure relaxed with Si2–F7 held apart, from which DFT falls to the bonded side when it's let go.", "force_left_on_that_bond_eV_per_ang": 0.1, "free_energy_at_25_C_kJ_per_mol": {"ωB97M-V": 131.9, "PBE0-D3(BJ)": 127.0, "r²SCAN-D4": 113.8, "LC-ωPBE-D3(BJ)": 141.2, "CCSD(T)": 138.8, "ωB97M-V in C-PCM": 123.3}, "energy_without_thermal_terms_by_ωB97M-V_kJ_per_mol": 85.8, "centre": "Si2", "centre's_charge": 1.77, "centre's_neighbours": [{"atoms": "Si2–C5", "group": "CH₄, which leaves", "length_ang": 4.162, "bond_order": 0, "charge": -0.67}, {"atoms": "Si2–C1", "group": "CH₃", "length_ang": 1.834, "bond_order": 0.87, "charge": -0.93, "angle_from_the_leaving_atom": 71}, {"atoms": "Si2–O3", "group": "OH", "length_ang": 1.58, "bond_order": 0.99, "charge": -0.94, "hydrogen_bonds_accepted": 0, "angle_from_the_leaving_atom": 56}, {"atoms": "Si2–O4", "group": "O", "length_ang": 1.55, "bond_order": 1.2, "charge": -1.02, "hydrogen_bonds_accepted": 2, "angle_from_the_leaving_atom": 146}, {"atoms": "Si2–F7", "group": "FH", "length_ang": 3.277, "bond_order": 0, "charge": -0.6, "hydrogen_bonds_accepted": 0, "angle_from_the_leaving_atom": 59}], "other_imaginary_modes_counted_as_real_per_cm": ["24i", "6i"]}, "the products' complex"], "barrier_at_25_C_kJ_per_mol": {"ωB97M-V": 185.6, "PBE0-D3(BJ)": 174.7, "r²SCAN-D4": 157.1, "LC-ωPBE-D3(BJ)": 188.6, "CCSD(T)": 201.8, "ωB97M-V in C-PCM": 186.9}}, "net_reaction": {"about": "That bond's reaction with the neutral reagent, between separate molecules in the continuum with no explicit water, each at 1 mol/L but for water, which is pure. Against eight measured equilibria, ωB97M-V's net reactions are 28 kJ/mol (109%) too favourable for the four in which HF replaces a borate's OH, and 6 (47%) off on average for the rest. Against the NBS tables (Wagman et al., J. Phys. Chem. Ref. Data 11, Suppl. 2, 1982), ωB97M-V in SMD hydrates a lone HF 14 kJ/mol (43%) too weakly, and a water 4 kJ/mol (16%) too strongly, which by itself makes the side with HF too high.", "smiles": "C[Si](C)(O)O + F >> C + C[Si](O)(O)F", "free_energy_at_25_C_kJ_per_mol": {"ωB97M-V": -144.6, "PBE0-D3(BJ)": -137.0, "r²SCAN-D4": -150.4, "LC-ωPBE-D3(BJ)": -138.5, "CCSD(T)": -144.4, "ωB97M-V in C-PCM": -150.0}, "energy_without_thermal_terms_by_ωB97M-V_kJ_per_mol": -142.4}, "other_saddles_or_held_points": {"about": "These are the structures' own B3LYP-D4 energies, with no thermal terms, above the reactants' complex. None is on the paths above.", "list": [{"between": ["the products' complex", "an intermediate with the bond broken and nothing in its place"], "is_a_saddle": false, "energy_kJ_per_mol": 123.5, "changing_bonds_ang": ["Si–F 3.28"]}, {"between": ["intermediate 2", "an intermediate with the bond broken and nothing in its place"], "is_a_saddle": true, "energy_kJ_per_mol": 154.5, "changing_bonds_ang": ["O–H 2.08"]}, {"between": ["the reactants' complex", "an intermediate with the bond broken and nothing in its place"], "is_a_saddle": true, "energy_kJ_per_mol": 169.6, "changing_bonds_ang": ["Si–C 2.06", "C–H 1.24", "F–H 1.41"]}]}, "starts_in_the_search": 7853, "series": ["Si–CH₃, with OH or CH₃ on the centre, in which what changes is the number of CH₃ groups on the centre", "Si(CH₃)(OH)₂–CH₃ with each etchant"], "structures_ang": {"the separate cluster": ["C 1.542 0.029 0.908", "Si 0.007 0.351 -0.070", "C -1.054 -1.139 -0.388", "O 0.514 1.004 -1.518", "O -0.861 1.484 0.795", "H 1.293 -0.378 1.901", "H 2.119 0.958 1.053", "H 2.187 -0.698 0.390", "H -1.390 -1.589 0.561", "H -0.496 -1.903 -0.954", "H -1.950 -0.868 -0.972", "H -0.137 1.092 -2.231", "H -1.775 1.659 0.525"], "the reactants' complex": ["C -1.683 -0.948 2.088", "Si -0.891 0.252 0.916", "O -1.220 -0.339 -0.608", "O 0.757 0.305 1.132", "C -1.503 1.992 1.115", "F 2.218 0.528 -2.305", "F -0.024 0.787 -2.688", "O 2.283 2.283 -0.169", "O 2.180 -1.426 -0.398", "O -0.142 -2.853 -1.035", "H -2.773 -0.986 1.934", "H -1.495 -0.650 3.133", "H -1.279 -1.963 1.943", "H -0.821 0.128 -1.383", "H 1.297 -0.393 0.671", "H -1.238 2.387 2.110", "H -2.600 2.033 1.013", "H -1.060 2.655 0.355", "H 1.064 0.662 -2.521", "H 1.729 1.711 0.403", "H 2.364 1.748 -0.985", "H 1.455 -2.029 -0.683", "H 2.266 -0.779 -1.134", "H -0.638 -2.006 -0.936", "H -0.245 -3.098 -1.967"], "saddle 1": ["C 0.828 1.966 -1.191", "Si 0.606 0.113 -1.166", "O 2.018 -0.334 -2.114", "O -0.499 -0.528 -2.254", "C 1.054 -0.862 0.362", "F -1.276 0.485 -0.078", "F 2.932 -2.575 -2.214", "O -1.817 -0.464 3.527", "O -0.894 1.808 2.135", "O -2.403 -1.608 1.007", "H -0.045 2.519 -0.821", "H 1.049 2.302 -2.218", "H 1.699 2.235 -0.569", "H 2.064 0.059 -2.999", "H -1.406 -0.391 -1.941", "H 0.458 -1.787 0.414", "H 2.119 -1.141 0.360", "H 0.846 -0.285 1.275", "H 2.543 -1.641 -2.173", "H -1.485 0.385 3.159", "H -2.051 -0.972 2.719", "H -1.510 2.555 2.143", "H -1.044 1.355 1.260", "H -1.969 -0.834 0.555", "H -1.819 -2.358 0.821"], "intermediate 1": ["C 2.104 -0.346 -0.602", "Si 0.372 -1.067 -0.531", "O -0.452 -1.253 0.970", "O -0.325 0.704 -0.505", "C -0.593 -1.476 -2.089", "F 0.986 -2.712 -0.322", "F -0.104 2.091 -2.422", "O 0.845 2.458 1.233", "O 0.381 0.393 3.093", "O -2.818 0.108 0.988", "H 2.823 -1.055 -1.037", "H 2.443 -0.118 0.423", "H 2.141 0.593 -1.175", "H -0.388 -2.161 1.302", "H -1.259 0.735 -0.229", "H -0.298 -0.796 -2.906", "H -0.445 -2.511 -2.431", "H -1.671 -1.317 -1.920", "H -0.204 1.459 -1.576", "H 0.421 1.847 0.576", "H 0.235 3.207 1.305", "H 0.583 1.207 2.583", "H 0.078 -0.227 2.394", "H -2.821 0.709 1.748", "H -2.033 -0.472 1.130"], "saddle 2": ["C -1.910 1.167 -1.882", "Si -0.842 0.310 -0.609", "O -1.040 0.759 1.002", "O 0.346 -0.750 -1.165", "C 0.652 2.091 -0.903", "F -1.865 -1.021 -0.347", "F 1.976 0.731 0.876", "O -0.775 -1.112 3.062", "O 1.785 -1.744 2.073", "O 0.810 -3.211 -0.098", "H -2.853 0.618 -2.024", "H -2.150 2.196 -1.576", "H -1.395 1.224 -2.854", "H -0.547 1.548 1.267", "H 1.188 -0.340 -1.404", "H 0.694 1.963 -1.997", "H 1.623 2.563 -0.651", "H -0.094 2.871 -0.678", "H 1.325 1.196 0.143", "H -0.965 -0.450 2.362", "H 0.133 -1.411 2.829", "H 1.879 -0.873 1.634", "H 1.490 -2.344 1.351", "H -0.037 -3.624 0.126", "H 0.570 -2.358 -0.537"], "the products' complex": ["C -1.995 -2.745 -0.960", "Si -1.468 -1.098 -0.344", "O -0.641 -1.210 1.048", "O -2.731 -0.064 -0.265", "C 2.946 -0.773 -0.591", "F -0.441 -0.460 -1.459", "F -0.306 0.874 2.420", "O 1.750 1.982 1.292", "O -1.865 2.247 0.803", "O 0.313 2.365 -1.027", "H -1.127 -3.415 -1.062", "H -2.709 -3.209 -0.261", "H -2.482 -2.655 -1.944", "H -0.493 -0.384 1.621", "H -2.533 0.837 0.119", "H 2.080 -1.040 0.030", "H 3.744 -0.362 0.046", "H 3.318 -1.669 -1.110", "H 2.643 -0.018 -1.331", "H 1.005 1.524 1.776", "H 2.444 1.312 1.199", "H -1.201 2.460 0.110", "H -1.318 1.807 1.507", "H 0.153 1.467 -1.364", "H 0.913 2.229 -0.253"], "saddle 3": ["C 0.738 -2.341 -2.189", "Si 0.232 -1.013 -1.020", "O 1.498 -0.228 -0.425", "O -0.856 -1.597 0.025", "C -0.717 0.256 -2.351", "F 1.946 0.720 1.805", "F -1.185 1.524 -0.113", "O -1.852 -0.029 1.882", "O 0.251 0.077 3.643", "O 0.709 2.983 1.096", "H 1.257 -3.131 -1.621", "H -0.134 -2.787 -2.691", "H 1.428 -1.952 -2.953", "H 1.632 0.157 0.521", "H -1.241 -1.053 0.780", "H -1.228 1.209 -2.592", "H -1.401 -0.521 -2.718", "H 0.208 0.321 -2.943", "H -0.848 0.746 -1.212", "H -1.674 0.705 1.242", "H -1.147 0.048 2.571", "H 0.215 0.817 4.266", "H 0.942 0.335 2.967", "H 1.247 2.222 1.418", "H -0.020 2.531 0.612"], "intermediate 2": ["C 0.459 -3.013 -1.715", "Si -0.127 -1.370 -1.152", "O -1.176 -1.470 0.035", "O 0.305 -0.057 -1.842", "C 2.258 -1.220 1.021", "F -2.232 0.348 1.218", "F 1.217 2.801 0.820", "O -2.618 2.427 -0.287", "O -0.277 1.422 2.714", "O -0.068 2.419 -1.128", "H 0.603 -3.684 -0.856", "H -0.311 -3.457 -2.370", "H 1.394 -2.920 -2.284", "H -1.636 -0.658 0.533", "H 0.072 1.459 -1.411", "H 3.109 -1.157 1.716", "H 2.646 -1.313 -0.004", "H 1.652 -2.102 1.277", "H 1.651 -0.308 1.115", "H -2.544 1.614 0.286", "H -3.251 2.193 -0.983", "H -1.001 1.028 2.173", "H 0.270 1.916 2.071", "H 0.633 2.629 -0.075", "H -1.030 2.475 -0.869"], "held point 1": ["C 0.882 -2.403 0.069", "Si -0.446 -1.140 0.023", "O -0.751 -0.588 -1.426", "O -1.208 -0.728 1.307", "C 2.495 -0.083 -2.727", "F -1.887 1.414 -1.982", "F 1.272 1.630 0.359", "O -2.266 1.619 2.010", "O -0.842 2.734 -0.015", "O -0.477 -1.564 3.783", "H 0.743 -3.127 -0.749", "H 1.852 -1.903 -0.089", "H 0.898 -2.925 1.035", "H 0.379 2.109 0.194", "H 2.694 -0.278 -1.663", "H 3.444 0.097 -3.252", "H 1.848 0.801 -2.820", "H 1.988 -0.954 -3.167", "H -1.261 2.300 -0.813", "H -1.942 0.712 1.754", "H -3.222 1.604 1.850", "H -0.730 -0.841 4.376", "H -1.410 2.439 0.745", "H -0.745 -1.252 2.882", "H -1.308 0.327 -1.684"]}, "run_times": ["search by a learned potential (OrbMol-v2) plus a model of solvation (25 atoms): 872 s on 32 vCPUs (AMD EPYC).", "convergence of saddles, with the descents to their ends, by B3LYP-D4 in C-PCM water, in PySCF, 9 runs (25 atoms): 561 to 1,072 s each on 8 vCPUs (AMD EPYC, Intel Xeon).", "relaxation of the lowest candidates by B3LYP-D4 in C-PCM water, in PySCF, 4 runs (25 atoms): 273 to 427 s each on 8 vCPUs (AMD EPYC).", "vibrations by B3LYP-D4 in C-PCM water, in PySCF, 8 runs (25 atoms): 499 to 920 s each on 16 vCPUs (AMD EPYC, Intel Xeon).", "def2-TZVPD single points in PySCF, in four functionals in SMD water, and in ωB97M-V also in C-PCM and a vacuum, 17 runs (2 to 25 atoms): 11 to 1,266 s each on 4 vCPUs (AMD EPYC, Intel Xeon).", "search by a learned potential (OrbMol-v2) plus a model of solvation, 2 runs (12 to 13 atoms): 90 to 333 s each on 16 vCPUs (AMD EPYC).", "relaxation of the lowest candidates by B3LYP-D4 in C-PCM water, in PySCF, 5 runs (2 to 13 atoms): 12 to 119 s each on 4 vCPUs (AMD EPYC).", "vibrations by B3LYP-D4 in C-PCM water, in PySCF, 5 runs (2 to 13 atoms): 7 to 189 s each on 4 vCPUs (AMD EPYC, Intel Xeon).", "search by a learned potential (OrbMol-v2) plus a model of solvation, 3 runs (2 to 10 atoms): 11 to 195 s each on 4 vCPUs (AMD EPYC)."]}